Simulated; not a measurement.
{"series": "Crystals in Pm-3n with 6 V and 2 X in the primitive cell: Hall coefficients", "what_changes": "the element X, and at times its site or the structure's type", "about": "These values are gathered from the members' own records, and the series may have further members that aren't given here. A pair of members is compared in the methods that have both. The methods disagree on it if two put it in opposite orders, each by more than any stated margin, and it's otherwise too close to tell if one is within that margin. Signs are counted likewise. A percentage is null where the mean size is within the margin. Agreement between methods doesn't show that they're right.", "quantities": [{"quantity": "the mean weak-field Hall coefficient at 295 K, for equal mean free paths, in 1e-10 m³/C", "methods_and_checks": ["Plane-wave PAW DFT, on perfect crystals at zero pressure, some of which may really be disordered, or stable only at another pressure or temperature. The main method is r²SCAN. Every method takes the main one's 0 K lattice. The transport is semiclassical, and the scattering isn't calculated: all states are assumed to have equal paths. The mean is a third of the Hall tensor's trace, and is negative for electrons. Our Hall coefficients missed their lab check, which was fixed beforehand for equal paths. In 15 nonmagnetic compounds at room temperature, two of them silicides and none an aluminide, the main method's differed from the measured ones by a median 59%, with one sign wrong, and 5 of 14 elements' signs were wrong too. For equal times the compounds' differed by 57%, with no sign wrong. With the phonons' own scattering they differed by 39%, with no sign wrong, in the 14 that gave a value. Most of the measurements are of films or were read off figures, and three doubtful ones were left out. Other studies of three of our worst misses, which we looked for only afterwards, differ from those used by up to tenfold and lie nearer to ours, so these figures may overstate our errors up to twofold."], "members": [{"member": "V3Si (Pm-3n)"}, {"member": "V3Co (Pm-3n)", "note": "In HSE06 the program warned of a possible lower state, with a gap or unpaired spins, though true metals can get that warning too. None was searched for.", "r²SCAN": 1.06, "PBEsol": 0.329, "LAK": 1.69, "HSE06": 3.0}, {"member": "V3As (Pm-3n)", "note": "In HSE06 the program found a gap on its coarse mesh, and warned that it may be false.", "r²SCAN": 6.69, "PBEsol": 4.6, "LAK": 8.07, "HSE06": 0.109, "r²SCAN with spin–orbit coupling": 6.35}, {"member": "V3Sb (Pm-3n)", "note": "In HSE06 the program found a gap on its coarse mesh, and warned that it may be false. In r²SCAN the Hall tensor's terms change sharply with energy, which our row of energies may not resolve, so at 295 K it may be 10% off or more.", "r²SCAN": 8.86, "PBEsol": 5.44, "LAK": 9.58, "HSE06": -13.1, "r²SCAN with spin–orbit coupling": 8.61}, {"member": "V3Ir (Pm-3n)", "note": "In HSE06 the program warned of a possible lower state, with a gap or unpaired spins, though true metals can get that warning too. None was searched for. The mean Hall coefficient's sign depends on the scattering: r²SCAN's for equal paths is the opposite of that for the phonons' own scattering in r²SCAN, and so may be wrong. In r²SCAN its bands' parts of the mean Hall coefficient for equal paths nearly cancel, so unequal scattering could change even its sign.", "r²SCAN": -0.657, "PBEsol": -1.28, "LAK": -0.738, "HSE06": -0.893, "r²SCAN with spin–orbit coupling": -0.457}]}, {"quantity": "the mean weak-field Hall coefficient at 295 K, for equal relaxation times, in 1e-10 m³/C", "methods_and_checks": ["Plane-wave PAW DFT, on perfect crystals at zero pressure, some of which may really be disordered, or stable only at another pressure or temperature. The main method is r²SCAN. Every method takes the main one's 0 K lattice. The transport is semiclassical, and the scattering isn't calculated: all states are assumed to have equal times. The mean is a third of the Hall tensor's trace, and is negative for electrons. Our Hall coefficients missed their lab check, which was fixed beforehand for equal paths. In 15 nonmagnetic compounds at room temperature, two of them silicides and none an aluminide, the main method's differed from the measured ones by a median 59%, with one sign wrong, and 5 of 14 elements' signs were wrong too. For equal times the compounds' differed by 57%, with no sign wrong. With the phonons' own scattering they differed by 39%, with no sign wrong, in the 14 that gave a value. Most of the measurements are of films or were read off figures, and three doubtful ones were left out. Other studies of three of our worst misses, which we looked for only afterwards, differ from those used by up to tenfold and lie nearer to ours, so these figures may overstate our errors up to twofold."], "members": [{"member": "V3Si (Pm-3n)"}, {"member": "V3Co (Pm-3n)", "note": "In HSE06 the program warned of a possible lower state, with a gap or unpaired spins, though true metals can get that warning too. None was searched for.", "r²SCAN": 0.672, "PBEsol": -0.183, "LAK": 1.36, "HSE06": 3.33}, {"member": "V3As (Pm-3n)", "note": "In HSE06 the program found a gap on its coarse mesh, and warned that it may be false.", "r²SCAN": 5.61, "PBEsol": 4.24, "LAK": 7.58, "HSE06": 2.95, "r²SCAN with spin–orbit coupling": 6.16}, {"member": "V3Sb (Pm-3n)", "note": "In HSE06 the program found a gap on its coarse mesh, and warned that it may be false. In r²SCAN the Hall tensor's terms change sharply with energy, which our row of energies may not resolve, so at 295 K it may be 10% off or more.", "r²SCAN": 5.41, "PBEsol": 1.25, "LAK": 8.13, "HSE06": -11.4, "r²SCAN with spin–orbit coupling": 5.61}, {"member": "V3Ir (Pm-3n)", "note": "In HSE06 the program warned of a possible lower state, with a gap or unpaired spins, though true metals can get that warning too. None was searched for. The mean Hall coefficient's sign depends on the scattering: r²SCAN's for equal paths is the opposite of that for the phonons' own scattering in r²SCAN, and so may be wrong. In r²SCAN its bands' parts of the mean Hall coefficient for equal paths nearly cancel, so unequal scattering could change even its sign.", "r²SCAN": -0.048, "PBEsol": -0.193, "LAK": -0.196, "HSE06": 0.087, "r²SCAN with spin–orbit coupling": 0.384}]}, {"quantity": "the mean weak-field Hall coefficient at 295 K, for the phonons' own scattering, in 1e-10 m³/C", "methods_and_checks": ["Plane-wave PAW DFT, on perfect crystals at zero pressure, some of which may really be disordered, or stable only at another pressure or temperature. The main method is r²SCAN. The linearised Boltzmann equation was solved at 295 K, at each functional's own 0 K lattice and without spin–orbit coupling, with harmonic phonons and their couplings from density-functional perturbation theory. It leaves out thermal expansion, anharmonicity, defects and all other scattering. The mean is a third of the Hall tensor's trace, and is negative for electrons. Our Hall coefficients missed their lab check, which was fixed beforehand for equal paths. In 15 nonmagnetic compounds at room temperature, two of them silicides and none an aluminide, the main method's differed from the measured ones by a median 59%, with one sign wrong, and 5 of 14 elements' signs were wrong too. For equal times the compounds' differed by 57%, with no sign wrong. With the phonons' own scattering they differed by 39%, with no sign wrong, in the 14 that gave a value. Most of the measurements are of films or were read off figures, and three doubtful ones were left out. Other studies of three of our worst misses, which we looked for only afterwards, differ from those used by up to tenfold and lie nearer to ours, so these figures may overstate our errors up to twofold."], "members": [{"member": "V3Si (Pm-3n)"}, {"member": "V3Co (Pm-3n)", "note": "In HSE06 the program warned of a possible lower state, with a gap or unpaired spins, though true metals can get that warning too. None was searched for.", "r²SCAN": 1.23}, {"member": "V3Ir (Pm-3n)", "note": "In HSE06 the program warned of a possible lower state, with a gap or unpaired spins, though true metals can get that warning too. None was searched for.", "r²SCAN": 0.617}]}, {"quantity": "the transverse magnetoresistance at 295 K, in 10 T and for a path of 10 nm, in %", "methods_and_checks": ["Plane-wave PAW DFT, on perfect crystals at zero pressure, some of which may really be disordered, or stable only at another pressure or temperature. The main method is r²SCAN. Every method takes the main one's 0 K lattice. The transport is semiclassical, and the scattering isn't calculated: all states are assumed to have equal paths. It's a mean over three axes at right angles, and has no lab check."], "members": [{"member": "V3Si (Pm-3n)"}, {"member": "V3Co (Pm-3n)", "note": "In HSE06 the program warned of a possible lower state, with a gap or unpaired spins, though true metals can get that warning too. None was searched for.", "r²SCAN": 0.82, "PBEsol": 0.97, "LAK": 0.67, "HSE06": 1.3}, {"member": "V3As (Pm-3n)", "note": "In HSE06 the program found a gap on its coarse mesh, and warned that it may be false.", "r²SCAN": 4.6, "PBEsol": 3.0, "LAK": 5.0, "HSE06": 8.3, "r²SCAN with spin–orbit coupling": 4.4}, {"member": "V3Sb (Pm-3n)", "note": "In HSE06 the program found a gap on its coarse mesh, and warned that it may be false.", "r²SCAN": 5.1, "PBEsol": 4.1, "LAK": 6.4, "HSE06": 8.7, "r²SCAN with spin–orbit coupling": 4.7}, {"member": "V3Ir (Pm-3n)", "note": "In HSE06 the program warned of a possible lower state, with a gap or unpaired spins, though true metals can get that warning too. None was searched for.", "r²SCAN": 1.4, "PBEsol": 1.4, "LAK": 1.5, "HSE06": 2.2, "r²SCAN with spin–orbit coupling": 1.1}]}]}